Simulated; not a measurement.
{"formula": "CuMn5Br12", "space_group": "C2/m", "property": "orbital make-up of the electronic states", "method": {"name": "r²SCAN+U+rVV10 (U = 1.7 eV on Mn), with Löwdin's projections of the states", "program": "our DFT code", "known_error": "In our tests on eleven compounds of Cr to Ni, VASP's U, which acts on other orbitals than our DFT code's, gave the d states 1 to 9 points more of the valence edge, in one made the lowest empty state another band's, and moved the d states' centre up by up to 0.4 eV and the anion's p down by up to 0.6 in the five where those were compared, while another choice of orbitals often changes a share by 10 to 60% of itself."}, "notes": ["Our DFT code projects the states on free atoms' orbitals, made orthogonal by Löwdin's method, and our own script averages over energy, so counts and shares are approximate.", "A shell's centre is the mean energy of the middle 80% of its filled states, over all its element's atoms, and its marks are the means around their 10% and 90% points. Its count includes its share of the bonds, so a formally empty shell has one too.", "Energies are from the valence-band top, and states are counted down to −12 eV, or −17 for Br 4p. A shell may have gaps between its marks, so its centre is a mean and needn't be a level. Weight in a distant band can pull a mark far out, and the centre too.", "The U lowers the filled states of the shell that it acts on and raises the empty ones, so these figures depend on its size.", "The shares of the highest filled and the lowest empty state are means over any states that are degenerate with them. Those within 0.3 eV can differ, since a flatter band nearby can outweigh that state.", "The rest of the states lies in shells that aren't named, such as most elements' outer s, or in no orbital, as between the atoms. Most metals' empty p shells aren't projected on, so their neighbours' counts and shares take in part of that weight.", "These states are calculated without spin–orbit coupling, which would split Br 4p.", "The remaining notes are on the crystal's structure and ground state.", "r²SCAN binds monovalent Cu in halides too weakly against divalent Cu and the metal, by 0.3 to 0.5 eV for each Cu atom in our tests against measurement. So it makes the real CuCl, CuBr and CuI unstable, and halides with less Cu too stable.", "r²SCAN+U+rVV10 can choose the wrong magnetic order, or give one to a crystal that really has none."], "caution": "The crystal's structure or ground state is in some doubt; see the notes after the results.", "structure": {"cell": {"a": 6.574, "b": 11.582, "c": 12.618, "beta": 81.1}, "sites": [["Cu", "2a", 0, 0, 0], ["Mn", "2d", 0, 0.5, 0.5], ["Mn", "4g", 0, 0.3278, 0], ["Mn", "4h", 0, 0.1675, 0.5], ["Br", "4i", 0.1298, 0, 0.6219], ["Br", "4i", 0.2718, 0, 0.113], ["Br", "8j", 0.1295, 0.3335, 0.6232], ["Br", "8j", 0.2064, 0.1643, 0.878]], "relaxed_in": "r²SCAN+U+rVV10 (U = 1.7 eV on Mn)", "starting_structure": "a guess, made by putting other elements into another crystal's structure, and relaxing or resizing it with learned potentials"}, "values": {"filled_shells": {"Cu 3d": {"electrons_per_atom": 9.5, "centre_eV": -2.3, "lower_mark_eV": -3.8, "upper_mark_eV": -0.8}, "Mn 3d": {"electrons_per_atom": 5.2, "centre_eV": -3.39, "lower_mark_eV": -4.3, "upper_mark_eV": -1.3}, "Br 4p": {"electrons_per_atom": 5.5, "centre_eV": -2.4, "lower_mark_eV": -4.2, "upper_mark_eV": -0.6}}, "shares_within_0.3_eV_of_the_valence_band_top_percent": {"Br 4p": 70, "Cu 3d": 15, "Mn 3d": 14, "the rest": 1}, "shares_within_0.3_eV_of_the_conduction_band_bottom_percent": {"Br 4p": 51, "Cu 3d": 47, "Mn 3d": 1, "the rest": 2}, "shares_of_the_highest_filled_state_percent": {"Br 4p": 63, "Cu 3d": 31, "Mn 3d": 5, "the rest": 1}, "shares_of_the_lowest_empty_state_percent": {"Br 4p": 49, "Cu 3d": 48, "Mn 3d": 1, "the rest": 2}}, "ground_state": {"method": "r²SCAN+U+rVV10", "program": "our DFT code", "energy_above_hull_meV_per_atom": 14, "magnetic_order": "antiferromagnetic"}, "notes_on_the_results": {"notes": ["The remaining notes are on the crystal's structure and ground state.", "The electrons with a U may settle in several states, and this is the lowest that a search found in this cell.", "The crystal has moments on Cu, which has no U, and in our tests on such compounds the gap in r²SCAN+U+rVV10 was typically a third of HSE06's."]}, "run_times": {"this_property": ["Our DFT code, r²SCAN+U+rVV10 single point with density of states (36 atoms, 45 k-points, 225-point k-mesh for the density of states, spin-polarised): 1.9 min on 16 vCPUs (AMD EPYC)."]}}